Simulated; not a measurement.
{"formula": "CsNaMnBr4", "space_group": "P2_1/m", "property": "magnetic ground state among collinear orders", "method": {"name": "r²SCAN+U+rVV10 (U = 1.7 eV on Mn)", "program": "dft", "known_error": "On oxides and halides with a U in our tests, it told rightly whether a magnet has a net moment or is an antiferromagnet in 158 of 184, missed measured ordered moments by 0.3 μB on average, and gave an order to 10 of 11 that really have none. Its competing phases and elements may have used any of our builds. Put on one zero, their energies agreed within 0.13 meV per atom in nine of ten, but about one magnetic run in fifty ended in another state."}, "notes": ["The moments are spins alone, and a site's is that within a sphere whose radius is about 0.4 of its atom's shortest bond.", "In our tests on five chlorides and bromides, the gap in r²SCAN with a U was up to 1.5 eV too narrow."], "caution": "Some of these results are doubtful; see the notes after them.", "values": {"magnetic_order": "antiferromagnetic", "kind_of_order_is_decided_in_this_method": true, "net_moment_μB_per_formula_unit": 0.0, "site_moments_μB": {"Mn": [4.38, -4.38]}, "list_of_orders": [{"order": "spins opposed in all of the Mn–Mn pairs at 5.66 Å, none at 6.40 Å, all at 6.88 Å and all at 7.11 Å", "energy_meV_per_magnetic_atom": -1.1}, {"order": "the ground state's order (spins opposed in all of the Mn–Mn pairs at 5.66 Å, all at 6.40 Å, none at 6.88 Å and all at 7.11 Å)", "energy_meV_per_magnetic_atom": -1.0}, {"order": "spins opposed in half of the Mn–Mn pairs at 5.66 Å, half at 6.40 Å, all at 6.88 Å and half at 7.11 Å", "energy_meV_per_magnetic_atom": -0.9}, {"order": "spins opposed in half of the Mn–Mn pairs at 5.66 Å, half at 6.40 Å, none at 6.88 Å and half at 7.11 Å", "energy_meV_per_magnetic_atom": -0.9}, {"order": "parallel spins", "energy_meV_per_magnetic_atom": 0}]}, "structure": {"cell": {"a": 6.883, "b": 7.466, "c": 9.676, "beta": 108.58}, "sites": [["Cs", "2e", 0.2391, 0.25, 0.0589], ["Na", "2e", 0.1961, 0.25, 0.5373], ["Mn", "2e", 0.7812, 0.25, 0.6748], ["Br", "2e", 0.5334, 0.25, 0.4254], ["Br", "2e", 0.6271, 0.25, 0.8757], ["Br", "4f", 0.0335, -0.0047, 0.7127]], "relaxed_in": "r²SCAN+U+rVV10 (U = 1.7 eV on Mn)", "starting_structure": "a calculated one from the Alexandria database"}, "ground_state": {"method": "r²SCAN+U+rVV10", "program": "dft", "energy_above_hull_meV_per_atom": 74}, "notes_on_the_results": {"notes": ["By their coarse meshes of k-points, the list's energies can be several meV off.", "Spins are opposed in all of the Mn–Mn pairs at 5.66 Å and in all at 6.40 Å. The spins form alternating (010) layers, 3.7 Å apart.", "This is the lowest state found from ten collinear starts. The list's distances and energies, per Mn, are from rougher runs with fewer k-points, on the structure relaxed from parallel spins. With the full k-points, and relaxed only where that promised a gain, this state lies 1.0 meV per Mn below parallel spins. Relaxing this order promised next to no gain, so its structure is the one to which the parallel start relaxed. The order that is lowest in the list has no final run to set against this one, so the pattern of the opposed spins is in doubt. The list leaves out further states, from −0.8 up."]}}